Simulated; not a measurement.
{"formula": "Sb5O7I", "space_group": "P2_1/c", "property": "the gap in a hybrid made for molecules, with unscreened exchange at long range", "method": {"name": "a long-range corrected hybrid, starting from the crystal as relaxed in r²SCAN+rVV10", "program": "dft", "settings": {"hybrid": "LC-wPBE"}, "run_in": "LC-ωPBE", "as_run": ["The DFT code calculated the crystal as relaxed in r²SCAN+rVV10, with no atom moved, in LC-ωPBE, which has no exact exchange at short range and 100% at long range, on PBE."], "in_general": "CAM-B3LYP (Yanai et al., 2004) and LC-ωPBE (Vydrov and Scuseria, 2006) lack a crystal's screening. Spin–orbit coupling and zero-point motion are left out. Allowing for those, in our tests CAM-B3LYP's gaps were 1 to 3 eV too wide in semiconductors and main-group oxides, and LC-ωPBE's 4 to 5, reaching 5 and 7 with partly filled d shells. CAM-B3LYP was within about 1 eV in alkali halides and alkaline-earth fluorides. The DFT code gives the levels and the moments. Our own scripts find the band edges, taking levels between the k-mesh's points from a like hybrid of shorter range.", "caveats": ["Spin–orbit coupling, which is left out, may narrow this gap. In our tests on 207 iodides, pooled over methods from PBE and r²SCAN to hybrids and G₀W₀, it took 0.2 eV off the gap in the median, and up to 0.5."]}, "notes": ["The DFT code calculated the crystal as relaxed in r²SCAN+rVV10, with no atom moved, in LC-ωPBE, which has no exact exchange at short range and 100% at long range, on PBE."], "values": {"band_gap_by_LC-ωPBE_in_eV": 8.39}, "structure": {"cell": {"a": 6.77, "b": 12.652, "c": 13.475, "beta": 121.19}, "sites": [["Sb", "4e", 0.0424, 0.2363, 0.0963], ["Sb", "4e", 0.3268, 0.241, 0.4332], ["Sb", "4e", 0.3263, 0.5506, 0.0814], ["Sb", "4e", 0.3308, 0.548, 0.5721], ["Sb", "4e", 0.3441, 0.7438, 0.2581], ["O", "4e", 0.0189, 0.6116, 0.5025], ["O", "4e", 0.102, 0.6709, 0.0418], ["O", "4e", 0.3383, 0.2479, 0.5869], ["O", "4e", 0.3964, 0.6681, 0.4948], ["O", "4e", 0.4578, 0.633, 0.7147], ["O", "4e", 0.4754, 0.6164, 0.004], ["O", "4e", 0.4804, 0.1383, 0.2766], ["I", "4e", 0.0318, 0.0051, 0.7446]], "relaxed_in": "r²SCAN+rVV10", "starting_structure": "a measured one from the Crystallography Open Database"}, "notes_on_the_results": {"notes": ["Band gap (LC-ωPBE): 8.39 eV, direct, at Γ. Spin–orbit coupling, which is left out, may narrow this gap. In our tests on 207 iodides, pooled over methods from PBE and r²SCAN to hybrids and G₀W₀, it took 0.2 eV off the gap in the median, and up to 0.5. r²SCAN+rVV10's own gap is 2.98 eV, and direct."]}, "run_times": {"this_calculation": ["LC-ωPBE single point (52 atoms, 6 k-points): 2.5 min on 32 vCPUs (AMD EPYC).", "The DFT code, double-range-separated hybrid single point with band energies (52 atoms, 6 k-points, bands at 7 k-points): 7.6 min on 32 vCPUs (AMD EPYC).", "Together these used 5.4 vCPU-hours."]}}